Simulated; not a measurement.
{"formula": "NiSnSb", "space_group": "Pmn2_1", "property": "orbital make-up of the electronic states", "method": {"name": "r²SCAN, with Löwdin's projections of the states", "program": "our DFT code", "known_error": "In our tests on 61 crystals, our DFT code and VASP agreed within 0.05 eV on a centre and 1 point on a share nine times in ten, but another choice of orbitals often changes a share by 10 to 60% of itself, and typically moves a centre by 0.1 eV, or by 0.3 for an early metal's d and 0.7 for a metal's p."}, "notes": ["Our DFT code projects the states on free atoms' orbitals, made orthogonal by Löwdin's method, and our own script averages over energy, so counts and shares are approximate.", "A shell's centre is the mean energy of the middle 80% of its filled states, over all its element's atoms, and its marks are the means around their 10% and 90% points. Its count includes its share of the bonds, so a formally empty shell has one too.", "Energies are from the Fermi level, and states are counted down to −12 eV, or −17 for Sn 5s, Sn 5p, Sb 5s and Sb 5p. A shell may have gaps between its marks, so its centre is a mean and needn't be a level. Weight in a distant band can pull a mark far out, and the centre too.", "Densities of states are of both spins, and are converged to about 5%, except beside narrow peaks and in dips. Those at the Fermi level are averaged over about 0.1 eV, so beside a steep edge they take in its tail.", "The rest of the states lies in shells that aren't named, such as most elements' outer s, or in no orbital, as between the atoms. Most metals' empty p shells aren't projected on, so their neighbours' counts and shares take in part of that weight.", "These states are calculated without spin–orbit coupling, which would split Sb 5p and Sn 5p.", "The remaining notes are on the crystal's structure and ground state.", "r²SCAN puts grey tin, the reference for Sn, about 0.1 eV per atom too far below white tin, the metal (against the real difference in Mehl et al., arXiv:2010.07168). So a metal's formation energy can be about 0.1 eV too high for each Sn atom, as our fit to measured intermetallics also finds, with a wide scatter. That changes its energy above the hull only where elemental Sn is a competing phase."], "structure": {"cell": {"a": 3.569, "b": 5.374, "c": 6.513}, "sites": [["Ni", "2a", 0, 0.2386, 0], ["Sn", "2a", 0, 0.4594, 0.3519], ["Sb", "2a", 0, 0.046, 0.6436]], "relaxed_in": "r²SCAN", "starting_structure": "a calculated one from the Alexandria database"}, "values": {"filled_shells": {"Ni 3d": {"electrons_per_atom": 8.9, "centre_eV": -2.23, "lower_mark_eV": -3.4, "upper_mark_eV": -1.3}, "Sn 5s": {"electrons_per_atom": 1.6, "centre_eV": -6.98, "lower_mark_eV": -9.8, "upper_mark_eV": -2.8}, "Sn 5p": {"electrons_per_atom": 2.5, "centre_eV": -3.04, "lower_mark_eV": -8.2, "upper_mark_eV": -0.6}, "Sb 5s": {"electrons_per_atom": 1.7, "centre_eV": -9.35, "lower_mark_eV": -11.4, "upper_mark_eV": -4.4}, "Sb 5p": {"electrons_per_atom": 3.3, "centre_eV": -3.2, "lower_mark_eV": -6.8, "upper_mark_eV": -0.7}}, "states_at_the_fermi_level_per_eV_per_atom": 0.29, "mean_states_per_eV_per_atom_in_ranges_from_the_fermi_level": {"−1.5 to 0 eV": 0.61, "−0.3 to 0 eV": 0.38, "0 to 0.3 eV": 0.27, "0 to 1.5 eV": 0.39}, "shares_at_the_fermi_level_percent": {"Sb 5p": 39, "Sn 5p": 28, "Ni 3d": 21, "Sn 5s": 4, "Sb 5s": 3, "the rest": 6}, "states_at_the_fermi_level_per_eV_per_atom_of_its_element": {"Ni 3d": 0.19, "Sn 5s": 0.033, "Sn 5p": 0.24, "Sb 5s": 0.027, "Sb 5p": 0.34}}, "ground_state": {"method": "r²SCAN", "program": "our DFT code", "energy_above_hull_meV_per_atom": 36, "magnetic_order": "none"}, "notes_on_the_results": {"notes": ["Within 1.5 eV of the Fermi level the density of states, per eV and atom and averaged over about 0.1 eV, is highest (1.07) at the lower end of that range. Within 1.5 eV of the Fermi level it is lowest (0.26) at +0.15 eV."]}, "run_times": {"this_property": ["Our DFT code, r²SCAN single point with density of states (6 atoms, 420 k-points, 2,160-point k-mesh for the density of states): 29 s on 16 vCPUs (AMD EPYC)."]}}